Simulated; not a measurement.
{"formula": "Na2Mg(SO4)2·4H2O", "space_group": "P2_1/c", "property": "effective masses", "method": {"name": "r²SCAN without spin–orbit coupling or phonons, as the bare bands' conductivity masses, averaged over each edge's carriers at 300 K", "program": "The DFT code and BoltzTraP2 26.3.1", "known_error": "We have no test on bands as narrow as its holes', whose masses depend strongly on the functional, and whose real carriers often hop as small polarons, while in our tests the electrons' masses of 12 semiconductors were 8% off HSE06's."}, "notes": ["A carrier's mass is the harmonic mean over directions.", "The distance to the next band is the least at one k-point, among the states within 0.1 eV of the edge.", "A density-of-states mass gives the effective density of states at 300 K, and can lie under the conductivity mass where a band isn't parabolic.", "Values are capped at 50 mₑ. A heavier mass is only rough, and the interpolation's noise can make it far too light.", "Coordinates of k are in the reciprocal axes of the conventional cell.", "The remaining notes are on the crystal's structure and ground state.", "The gap in r²SCAN is typically 20 to 30% too narrow, by our tests."], "caution": "Some of these results are doubtful; see the notes after them.", "structure": {"cell": {"a": 5.451, "b": 8.244, "c": 11.077, "beta": 100.17}, "sites": [["Na", "4e", 0.1218, 0.0741, 0.364], ["Mg", "2a", 0, 0, 0], ["H", "4e", 0.2211, 0.6368, 0.3412], ["H", "4e", 0.2322, 0.0527, 0.8175], ["H", "4e", 0.2368, 0.723, 0.0127], ["H", "4e", 0.3294, 0.6997, 0.6381], ["S", "4e", 0.3777, 0.2101, 0.6364], ["O", "4e", 0.1236, 0.5358, 0.3364], ["O", "4e", 0.1789, 0.7116, 0.5758], ["O", "4e", 0.2165, 0.0779, 0.5805], ["O", "4e", 0.3116, 0.1357, 0.0706], ["O", "4e", 0.3566, 0.2284, 0.7684], ["O", "4e", 0.356, 0.6734, 0.8687]], "relaxed_in": "r²SCAN", "starting_structure": "a measured one from the Crystallography Open Database"}, "values": {"electron_mass_mₑ": 0.53, "electron_masses_by_direction_mₑ": {"at 17° from c": 0.51, "across that direction": 0.54}, "electron_density_of_states_mass_mₑ": 0.53, "effective_density_of_conduction_states_at_300_K_per_cm3": 9.6e+18, "conduction_bottom_at": "Γ", "distance_to_the_next_conduction_band_eV": 1.21, "hole_mass_mₑ": 47, "hole_masses_by_direction_mₑ": {"along b": 22, "at 2° from [10−1]": "over 50", "at 26° from the normal to the bc plane": "over 50"}, "hole_density_of_states_mass_mₑ": 29, "effective_density_of_valence_states_at_300_K_per_cm3": 3.9e+21, "valence_top_at": "near k = (0.15, 0, −0.22)", "distance_to_the_next_valence_band_eV": 0.0}, "ground_state": {"method": "r²SCAN", "program": "dft", "energy_above_hull_meV_per_atom": 0, "magnetic_order": "none"}, "notes_on_the_results": {"notes": ["The valence band comes within 0.02 eV of its top at Γ too.", "Holes, whose edge lies at a point near k = (0.15, 0, −0.22): 21.5 mₑ along b, 100 at 2° from [10−1] and 140 at 26° from the normal to the bc plane, with a harmonic mean of 47.4. Their band comes within 0.02 eV of that edge at Γ, where the gap counts as direct. Their density-of-states mass, with all bands and valleys, is 28.7 mₑ. At the edge's own wavevector, the next band lies 0.01 eV lower. Among the states within 0.1 eV of the edge, that vertical distance falls to zero.", "A check of the slopes at some points suggests that the interpolation makes the holes about 8% too heavy."]}, "run_times": {"this_property": ["r²SCAN single point with band energies, 6 runs (50 atoms, 24 k-points): from 7 s (bands at 1 k-point) to 60 s (bands at 161 k-points) on 16 vCPUs (AMD EPYC), summing to 3.6 min.", "BoltzTraP2, band interpolation and Boltzmann transport (50 atoms, 13 bands, 315 irreducible k-points): 5 s on 4 vCPUs (AMD EPYC).", "Together these used 58 vCPU-minutes."]}}